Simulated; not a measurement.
{"formula": "Pt3Ga2Sn", "space_group": "P2_1/m", "property": "electric field gradients and quadrupole couplings", "method": {"name": "r²SCAN", "program": "dft", "known_error": "These runs use's own PAW data, which differ from the ground state's."}, "notes": ["The gradients are for atoms at rest. Vzz is the tensor's principal value of largest size. A coupling is the size of eQVzz/h, for the isotope's tabulated quadrupole moment Q (Stone, IAEA, INDC(NDS)-0833, 2021). A site's number counts its element's sites in the structure's order.", "Spin–orbit coupling is left out, which can move the gradients at and beside Pt and Sn. In our tests it moved some heavy elements' by next to nothing, and Bi's in Bi₂Se₃ by over half."], "caution": "Some of these results are doubtful; see the notes after them.", "structure": {"cell": {"a": 6.434, "b": 4.085, "c": 8.288, "beta": 93.32}, "sites": [["Pt", "2e", 0.1798, 0.25, 0.1835], ["Pt", "2e", 0.2003, 0.25, 0.8417], ["Pt", "2e", 0.2657, 0.25, 0.5129], ["Ga", "2e", 0.8074, 0.25, 0.9837], ["Ga", "2e", 0.9019, 0.25, 0.6245], ["Sn", "2e", 0.5762, 0.25, 0.2911]], "relaxed_in": "r²SCAN", "starting_structure": "a calculated one from the Alexandria database"}, "values": {"sites": {"Pt1": {"Vzz_1e21_V_per_m2": -19.5, "asymmetry": 0.38, "Vzz_axis": "along c (towards a neighbouring Pt)"}, "Pt2": {"Vzz_1e21_V_per_m2": -19.9, "asymmetry": 0.07, "Vzz_axis": "towards a neighbouring Pt"}, "Pt3": {"Vzz_1e21_V_per_m2": -25.1, "asymmetry": 0.34, "Vzz_axis": "along c (towards a neighbouring Pt)"}, "Ga1": {"Vzz_1e21_V_per_m2": 14.0, "asymmetry": 0.84, "isotope": "69Ga", "quadrupole_coupling_size_MHz": 58.0, "highest_NQR_line_MHz": 32.2}, "Ga2": {"Vzz_1e21_V_per_m2": 5.23, "asymmetry": 0.58, "isotope": "69Ga", "quadrupole_coupling_size_MHz": 21.6, "highest_NQR_line_MHz": 11.4}, "Sn": {"Vzz_1e21_V_per_m2": 5.57, "asymmetry": 0.25}}}, "ground_state": {"method": "r²SCAN", "program": "dft", "energy_above_hull_meV_per_atom": 84, "magnetic_order": "none"}, "notes_on_the_results": {"notes": ["By Löwdin's projections in the DFT code, Pt1's d orbitals hold 9.02 electrons, and dxy + dx²−y² − (dxz + dyz)/2 − dz² is +0.10, with z along the axis of Vzz; Pt2's d orbitals hold 9.03 electrons, and dxy + dx²−y² − (dxz + dyz)/2 − dz² is +0.10, with z along the axis of Vzz; Pt3's d orbitals hold 9.04 electrons, and dxy + dx²−y² − (dxz + dyz)/2 − dz² is +0.09, with z along the axis of Vzz. These counts move charge from anions to cations, so they compare only between sites with like neighbours, and to about 0.03 electron. A positive imbalance makes Vzz more positive, but uneven p orbitals, which aren't counted, often outweigh it.", "The gradient at Pt1, Pt2 and Pt3 is what is left of large parts that cancel.", "At Ga1, Ga2 and Sn, a coarser mesh of k-points may change the gradient by up to a quarter, or by 0.04 × 10²¹ V/m² where it is small.", "We haven't compared a gradient at Pt1, Pt2 and Pt3 with measurement, so the known error doesn't cover it.", "Where the asymmetry is near 1, Vzz's sign and axis say little."]}, "run_times": {"this_property": ["r²SCAN single point with electric field gradients (12 atoms, 880 k-points): 48 s on 16 vCPUs (Intel Xeon).", "r²SCAN single point with electric field gradients on a coarser k-mesh as a check (12 atoms, 420 k-points): 47 s on 4 vCPUs (Intel Xeon).", "r²SCAN single point (12 atoms, 420 k-points): 32 s on 16 vCPUs (Intel Xeon).", "Together these used 24 vCPU-minutes."]}}